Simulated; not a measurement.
{"formula": "BaSnO2", "space_group": "P2_1/c", "property": "large polarons", "method": {"name": "r²SCAN, by Fröhlich's model and Feynman's solution of it, from the band masses, the Born charges and the vibrations at Γ", "program": "dft", "known_error": "In our tests on six simple semiconductors and halides, the electrons' coupling lay within 20% of the value that follows from measurements in five (listed by Devreese, arXiv:cond-mat/0004497) and was half of it in CuCl (whose measured phonon we took from memory), and holes, edges of d or f bands and compounds of Pb, Bi or Po weren't tested."}, "notes": ["Spin–orbit coupling is left out. Where an edge is made of the levels of Sn, other than s levels, it can change that carrier's mass severalfold, and the other values change with the mass.", "Masses are in electron masses, at the polar phonons' energy from each band edge, and α is the Fröhlich coupling. The model leaves out short-range forces, which can trap a carrier whatever its α.", "Here k is in the reciprocal vectors of the cell that is given.", "The remaining notes are on the crystal's structure and ground state.", "The gap in r²SCAN is typically 20 to 30% too narrow, by our tests."], "structure": {"cell": {"a": 5.268, "b": 11.015, "c": 5.464, "beta": 92.37}, "sites": [["Ba", "4e", 0.0149, 0.1263, 0.2418], ["Sn", "4e", 0.4893, 0.6285, 0.7556], ["O", "4e", 0.1221, 0.1288, 0.7329], ["O", "4e", 0.448, 0.6979, 0.1063]], "relaxed_in": "r²SCAN", "starting_structure": "a calculated one from the Open Quantum Materials Database"}, "values": {"electron_frohlich_coupling": 2.29, "electron_polaron_binding_meV": 93, "electron_polaron_mass_m_e": 1.1, "hole_frohlich_coupling": 2.71, "hole_polaron_binding_meV": 110, "hole_polaron_mass_m_e": 1.8, "mean_longitudinal_polar_phonon_meV": 39}, "ground_state": {"method": "r²SCAN", "program": "dft", "energy_above_hull_meV_per_atom": 89, "magnetic_order": "none"}, "notes_on_the_results": {"notes": ["ε∞ is 5.07 and ε₀ is 16.7, and 1/ε∞ − 1/ε₀, as a mean over directions, is 0.137. The longitudinal polar modes that screen most lie between 16 and 75 meV. One mean stands for them only roughly.", "Electrons, at the zone-boundary point k = (0.5, 0, 0): the conductivity mass is 0.67, and α uses ⟨√m⟩² = 0.73. Summed over the polar modes, α is 2.29, and with a mean phonon of 40 meV the length √(ħ/2mω) is 11.5 Å. The polaron is bound by 93.5 meV, and its mass is 1.1. With the band's anisotropy, the coupling is taken to add to the polaron's mass as α = 2.53 would in a round band. By direction and band, the masses run from about 0.46 to 1.8 or more, so one mass stands for them only roughly.", "Holes, at a point near k = (0.5, 0.39, 0): the conductivity mass is 0.87, and α uses ⟨√m⟩² = 1.0, over 2 bands. Summed over the polar modes, α is 2.71, and with a mean phonon of 39 meV the length √(ħ/2mω) is 9.7 Å. The polaron is bound by 110 meV, and its mass is 1.8. With the band's anisotropy, the coupling is taken to add to the polaron's mass as α = 3.32 would in a round band. The bands' mixing, which is left out, would make the polaron heavier. By direction and band, the masses run from about 0.48 to 7.0 or more, so one mass stands for them only roughly. At the zone-boundary point k = (0.5, 0, 0) the valence bands are within 0.04 eV of this edge, which a parabola with that conductivity mass wouldn't be, so the holes' values are rough."]}, "run_times": {"this_property": ["r²SCAN DFPT Γ-point phonons, permittivity and Born charges with their ground state (16 atoms, 48 k-points, further k-points of its own for the field's response): 54 s on 16 vCPUs (AMD EPYC).", "r²SCAN single point with band energies, 2 runs (16 atoms, 36 k-points): 15 s (bands at 105 k-points) and 15 s (bands at 197 k-points) on 16 vCPUs.", "r²SCAN single point with band energies (16 atoms, 36 k-points, bands at 1 k-point): 16 s on 4 vCPUs (AMD EPYC).", "Together these used 23 vCPU-minutes."]}}